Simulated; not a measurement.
{"what": "Modifying a surface, as before an etch: added Br, on bare Pd(111)", "coverage": "1 Br atom in the cell, which is 1.3 per nm², or 1/12 for each (1×1) cell of the unreconstructed face", "series": "The coverage changes, through 1, 3, 4, 6, 9 and 12 in the cell.", "method": "Plane-wave PAW DFT in our DFT code, with a smooth cutoff centred on 570 eV, a shifted 4×4 mesh, a dipole correction, and Gaussian smearing of 0.2 eV, extrapolated to zero. Slabs and gases were relaxed in r²SCAN+rVV10. RPBE and rev-vdW-DF2 are single points on the r²SCAN+rVV10 structures and lattice, and of those only rev-vdW-DF2 has dispersion. The cell keeps the untreated lattice, so a modified layer can be strained. Energies have no zero-point, thermal or spin–orbit terms, and none is a barrier. Each slab's energy had a search for lower electronic states, spin-polarised ones included. Each gas is the lowest of a few shapes, in each functional's own lowest spin, which needn't be the measured ground state.", "starting_surface": "Pd₆₀, over 78.6 Å². The slab was cut from the bulk crystal, with 5 atomic layers. The lowest 2 are held at the bulk's places.", "search": "Basin hopping with short anneals, on the learned potentials PET-MAD-XS and PET-MAD-S (1.6), which have no spin, tried 8,252 structures, with the added atoms on the surface, in its bonds and beneath it. The lowest structures with other added elements were also tried here, first on a learned potential. The surface's own atoms could move, but none was added or lost. A structure didn't count if a molecule had come off, if two like added atoms had bonded, if one lay among the held atoms, or if it stood over 6 Å above the starting top. DFT calculated 4 of them and relaxed 3, with PET-MAD-S choosing the optimiser's steps. The lowest in this cell needn't be the real surface's form, nor one that it can reach.", "known_errors": "This kind's check against measurements passed for structures, and missed for energies and levels. In r²SCAN+rVV10, 25 bond lengths of adatoms on metals, Si and Ge were off by a mean 1.3% (0.03 Å), and the commonest site was right in all 30 layers, though for I on Ni(100) the lowest structure was a rebuilt one, and not the measured overlayer. It overbound H, O, Cl and I on metals by a mean 12% of the bond to the free atom (0.41 eV in 14 cases, against a mark of 8%), and by 28% in the four with a halogen. On those 14, rev-vdW-DF2 erred by 12% and RPBE by 5%. They take the lowest calculated coverage, which can be below the measured one. In r²SCAN+rVV10, eight changes of a work function, ionisation energy or electron affinity were off by a mean 38% (0.51 eV, against a mark of 25%), and 11 of 12 measured signs were right. The largest error was 87% (2.6 eV), for O on diamond, where the search found a rebuilt layer that the real surface needn't have. Against nine measured enthalpies of reactions among main-group gases, the bare electronic energies were off by a mean 2% (0.16 eV) in r²SCAN+rVV10, 8% in RPBE, 5% in rev-vdW-DF2 and 2% in HSE06. Against four of tungsten's fluorides, which also lack spin–orbit coupling, r²SCAN+rVV10 overbound by a mean 7% (0.9 eV). Removal energies haven't been checked against measurements, and aren't etch rates. They can jump by several eV between coverages, with how well the hole heals. Of about 1,600 whose remaining atoms another calculation also reached, a fifth were over 10% lower with the rest in its lowest known form. RPBE's removal energies can be far below the others'. In one test each on Si, TiN and HfO₂, relaxing the slabs in RPBE at its own volume raised them by 1, 5 and 19% (up to 0.65 eV), which closed under a fifth of that difference. A second search, twice as hard and from another seed, ended over 0.05 eV a cell above or below the first in 3 of 78 plain overlayers, and in 33 of 76 rebuilt layers. Those 33 differed by a median 3% of the mean reaction energy (0.04 eV), and four by over 10%. On the same structures and one k-point, VASP differed from our DFT code by a mean 0.7% in both 173 reaction energies (0.01 eV) and 100 removal energies (0.03 eV).", "doubts": ["Some of these results are doubtful; see the notes after them."], "lowest_structure_in_r²SCAN+rVV10": "The added atoms lie on the surface, and break none of its back bonds.", "reaction_energies_eV (negative is downhill)": [{"reaction": "1/2 Br₂(g) → Br(surface)", "mean_from_the_starting_surface": {"r²SCAN+rVV10": -2.15, "RPBE": -1.3, "rev-vdW-DF2": -1.88}, "methods_on_its_sign": "they agree"}, {"reaction": "Br(g) → Br(surface)", "mean_from_the_starting_surface": {"r²SCAN+rVV10": -3.31, "RPBE": -2.42, "rev-vdW-DF2": -3.12}, "methods_on_its_sign": "they agree"}, {"reaction": "HBr(g) → Br(surface) + 1/2 H₂(g)", "mean_from_the_starting_surface": {"r²SCAN+rVV10": -1.62, "RPBE": -0.83, "rev-vdW-DF2": -1.44}, "methods_on_its_sign": "they agree"}], "taking_off_an_atom": {"about": "The energy to take one atom of the surface into the gas, alone or with ligands from within 5 Å. PET-MAD-S ranked up to 12 unlike atoms that have enough within that reach, mostly with only their own and the nearest others, and DFT relaxed what the easiest of those left behind. That had no further search, so each value is an upper bound on its reaction's energy in this cell. A lone atom was taken from a modified site. Bonds and moves are net changes, since a like atom can drop into the hole. Only these products were tried.", "from_this_surface": [{"leaves_as": "Pd(g)", "its_unpaired_electrons_in_r²SCAN+rVV10": 0, "energy_eV": {"r²SCAN+rVV10": 5.36, "RPBE": 3.81, "rev-vdW-DF2": 4.89}, "methods_on_the_sign": "they agree", "bonds_cut": {"Pd–Pd": 9, "Pd–Br": 1}, "atoms_tried": 1, "largest_move_of_the_rest_Å": 1.09, "doubts": ["Some of these results are doubtful; see the notes after them."], "notes_on_the_results": {"doubts": ["It's magnetic in r²SCAN+rVV10 (23.5 μB over all atoms) but hardly or not at all in RPBE, so that may be r²SCAN's known excess of magnetism.", "In r²SCAN+rVV10 the program warned of: unconfirmed state.", "In RPBE the program warned of: unconfirmed state.", "In rev-vdW-DF2 the program warned of: unconfirmed state."]}}], "from_the_starting_surface": [{"leaves_as": "Pd(g)", "its_unpaired_electrons_in_r²SCAN+rVV10": 0, "energy_eV": {"r²SCAN+rVV10": 5.48, "RPBE": 3.9, "rev-vdW-DF2": 4.99}, "methods_on_the_sign": "they agree", "bonds_cut": {"Pd–Pd": 9}, "atoms_tried": 1, "largest_move_of_the_rest_Å": 0.06, "doubts": ["Some of these results are doubtful; see the notes after them."], "notes_on_the_results": {"doubts": ["It's magnetic in r²SCAN+rVV10 (23.8 μB over all atoms) but hardly or not at all in RPBE, so that may be r²SCAN's known excess of magnetism.", "In r²SCAN+rVV10 the program warned of: unconfirmed state.", "In RPBE the program warned of: unconfirmed state.", "In rev-vdW-DF2 the program warned of: unconfirmed state."]}}]}, "the_modified_layer": {"about": "All in r²SCAN+rVV10, as means over each group. For the surface's own atoms, two numbers are the values before and after the modification. Bonds are judged by distance. A back bond joins two of the starting surface's atoms, other than H and terminal groups, and counts as broken once it's 25% longer or another atom has gone into it. ICOHP (more negative for a stronger covalent bond, and not a bond energy) and the bond order ICOBI come from our DFT code's own, still provisional projection, and compare only between bonds of the same elements. Bader's charges are left out where their basins are in doubt. Löwdin's depend on the projection, and show only trends.", "added_atoms": [{"atoms": "1 Br, bonded to 3 Pd, in an fcc hollow", "height_over_those_Å": 1.94, "Bader_charge_e": -0.28, "Löwdin_charge_e": -0.2, "Br–Pd": {"length_Å": 2.551, "ICOHP_eV": -1.59, "ICOBI": 0.26}}], "lowest_and_highest_added_atom_over_the_starting_top_Å": [1.96, 1.96], "mean_distance_to_the_nearest_like_added_atom_Å": {"Br": 9.53}, "the_surface's_atoms": [{"atoms": "3 Pd, bonded to 1 Br of the added atoms", "rise_Å": 0.02, "Bader_charge_e": [-0.04, 0.05], "change_of_Löwdin_charge_e": 0.09, "size_of_the_Hirshfeld_moment_μB": [0.35, 0.29], "back_bonds_an_atom": {"before": 9.0, "kept": 9.0}, "kept_back_bonds": {"to": "Pd", "length_Å": [2.754, 2.775], "ICOHP_eV": [-0.91, -0.84], "ICOBI": [0.171, 0.15]}}], "broken_back_bonds_in_the_cell": 0, "the_cell's_net_and_summed_absolute_moments_μB": {"before": [24.22, 24.2], "after": [23.92, 23.9]}}, "levels_eV": {"work_function_before_and_after": {"r²SCAN+rVV10": [5.26, 5.26], "RPBE": [5.03, 5.0], "rev-vdW-DF2": [5.5, 5.41]}, "its_change": {"r²SCAN+rVV10": 0.0, "RPBE": -0.03, "rev-vdW-DF2": -0.09}}, "other_structures": {"others_that_r²SCAN+rVV10_relaxed_to_within_0.01_to_0.2_eV_a_cell": 1, "some_with_other_sites_or_bonds (which needn't be the next lowest)": [{"r²SCAN+rVV10_energy_above_this_one_eV_a_cell": 0.1, "added_atoms": "1 Br bonded to 3 Pd, in an hcp hollow. Broken bonds of the surface's own: 0."}, {"r²SCAN+rVV10_energy_above_this_one_eV_a_cell": 0.4, "added_atoms": "1 Br bonded to 3 Pd. Broken bonds of the surface's own: 20. New ones: 20."}]}, "structure": {"about": "Relaxed in r²SCAN+rVV10, in Cartesian Å, and without its 36 deepest atoms.", "cell": [[9.529, 0.0, 0.0], [-4.765, 8.253, 0.0], [0.0, 0.0, 28.0]], "added": ["Br 4.77 0.00 12.94"], "others": ["Pd -0.83 6.82 11.00", "Pd 6.42 0.00 11.00", "Pd 3.94 1.43 11.00", "Pd 6.34 5.49 10.98", "Pd -0.80 4.11 10.98", "Pd -0.77 1.38 10.98", "Pd 1.57 2.77 10.98", "Pd 3.97 4.15 10.98", "Pd 3.99 6.87 10.98", "Pd 6.36 2.76 10.97", "Pd 1.60 5.49 10.97", "Pd 1.57 0.00 10.97", "Pd -1.58 5.51 8.75", "Pd 3.18 2.74 8.75", "Pd 7.93 0.00 8.75", "Pd 3.18 0.00 8.73", "Pd 0.79 6.88 8.73", "Pd 5.56 1.38 8.73", "Pd -1.59 2.76 8.72", "Pd 5.56 4.13 8.72", "Pd 5.55 6.88 8.72", "Pd 0.79 1.37 8.72", "Pd 0.80 4.12 8.72", "Pd 3.18 5.50 8.72"]}, "notes_on_the_results": {"doubts": ["It's magnetic in r²SCAN+rVV10 (23.9 μB over all atoms) but hardly or not at all in RPBE, so that may be r²SCAN's known excess of magnetism.", "In r²SCAN+rVV10 the program warned of: unconfirmed state.", "In RPBE the program warned of: unconfirmed state.", "In rev-vdW-DF2 the program warned of: unconfirmed state.", "Of the starting surface: It's magnetic in r²SCAN+rVV10 (24.2 μB over all atoms) but hardly or not at all in RPBE, so that may be r²SCAN's known excess of magnetism."]}, "run_times": ["r²SCAN+rVV10 relaxation of the starting surface in our DFT code, with other functionals' single points (60 atoms): 1,795 s on 16 vCPUs (AMD EPYC).", "r²SCAN+rVV10 relaxations of a gas in our DFT code, with other functionals' single points, 5 runs (1 to 2 atoms): 29 to 625 s each on 8 vCPUs (AMD EPYC).", "relaxations with the treatment undone, on the learned potential PET-MAD-S (1.6): 20 s on 32 vCPUs (Intel Xeon 6975P-C).", "r²SCAN+rVV10 relaxations of the surfaces that products leave behind, in our DFT code, with other functionals' single points, 2 runs (59 to 60 atoms): 1,076 to 1,588 s each on 32 vCPUs (AMD EPYC, Intel Xeon).", "basin hopping on the learned potentials PET-MAD-XS and PET-MAD-S (1.6), 2 runs (61 atoms): 534 to 662 s each on 16 vCPUs (AMD EPYC, Intel Xeon).", "r²SCAN+rVV10 relaxations of a coverage's candidates in our DFT code, with other functionals' single points (61 atoms): 3,883 s on 32 vCPUs (Intel Xeon).", "relaxations with a learned potential, and not DFT, 2 runs (61 atoms): 1 s each on one shared H100."]}